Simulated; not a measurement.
{"material": "amorphous Sb₃₂Ge₅Se₆₃", "nominal_atomic_percent": {"Ge": 5.0, "Sb": 32.0, "Se": 63.0}, "how_its_cells_were_made": "A learned potential (a NEP) cooled 6 melts of about 100 atoms (starting temperature 1200 K) at 0.7 K/ps, under 0.3 GPa, and another, PET-MAD, annealed them. VASP, in r²SCAN+rVV10 without spin, then relaxed each glass's atoms and volume at 0 K. The melts were cooled under a load, which was chosen to bring six trial glasses near their measured densities. So fast a quench leaves more disorder than a real glass has, and the composition may really crystallise or unmix.", "cell": "Number 6 of 6. One cell's values scatter about the glass's.", "atoms_in_the_cell": {"Ge": 5, "Sb": 32, "Se": 63}, "structure": {"method": "A learned potential's quench, last relaxed in r²SCAN+rVV10 by our DFT code.", "cubic_cell_side_angstrom": 14.442, "positions_angstrom": {"Ge": [[9.0, 12.51, 6.92], [2.9, 10.93, 0.62], [4.84, 8.71, 8.36], [1.55, 5.45, 13.85], [8.63, 3.46, 1.2]], "Sb": [[1.2, 3.3, 2.42], [0.45, 6.0, 6.44], [4.74, 7.37, 11.84], [8.1, 0.48, 13.81], [0.74, 13.87, 1.92], [0.1, 8.07, 2.36], [2.99, 5.7, 9.04], [2.43, 9.28, 5.1], [4.91, 13.67, 12.05], [12.74, 12.66, 5.69], [6.68, 4.74, 7.39], [6.48, 12.0, 1.32], [11.99, 5.98, 10.83], [11.28, 0.52, 10.15], [5.68, 1.97, 4.23], [11.37, 1.61, 2.12], [1.32, 1.93, 13.12], [5.23, 8.18, 0.95], [9.18, 5.13, 4.41], [9.41, 7.55, 1.33], [10.44, 8.96, 12.19], [13.57, 9.46, 10.22], [8.92, 3.62, 10.94], [2.3, 2.58, 6.47], [0.94, 13.13, 8.84], [14.11, 12.37, 12.82], [4.78, 1.81, 9.58], [2.59, 13.2, 5.31], [6.12, 11.68, 5.51], [10.63, 2.73, 7.35], [8.13, 9.73, 9.1], [10.41, 10.92, 2.88]], "Se": [[11.94, 10.31, 4.96], [9.6, 11.96, 9.1], [2.57, 7.51, 13.45], [7.29, 3.12, 13.75], [6.94, 13.68, 6.95], [1.23, 11.21, 11.07], [4.18, 13.77, 9.45], [2.96, 3.82, 0.48], [0.36, 5.61, 9.01], [2.33, 2.66, 9.08], [12.21, 12.72, 2.23], [13.51, 7.72, 12.22], [0.78, 0.28, 6.41], [8.08, 9.87, 11.73], [11.01, 8.18, 9.67], [2.38, 7.32, 3.31], [7.59, 2.83, 5.72], [12.62, 4.82, 4.02], [11.39, 9.35, 1.02], [6.43, 6.62, 13.75], [10.4, 7.38, 3.68], [4.38, 4.23, 3.97], [4.34, 1.79, 12.18], [6.35, 7.11, 9.19], [14.14, 5.95, 0.87], [10.88, 2.29, 12.03], [7.74, 6.59, 5.96], [12.77, 2.04, 8.65], [12.9, 2.49, 4.25], [4.16, 11.23, 2.59], [0.49, 4.19, 12.1], [0.91, 11.97, 3.67], [5.75, 14.41, 0.45], [7.38, 14.17, 11.41], [4.6, 10.16, 13.58], [7.16, 13.09, 3.56], [8.39, 10.44, 5.88], [0.7, 10.01, 0.62], [7.53, 5.2, 2.38], [11.21, 13.41, 0.15], [9.23, 12.15, 14.44], [2.32, 13.14, 14.26], [2.4, 11.51, 7.33], [14.02, 2.22, 0.7], [2.53, 1.02, 2.92], [9.04, 1.32, 8.87], [10.44, 13.95, 5.72], [9.9, 4.85, 8.76], [7.39, 9.01, 2.24], [10.96, 3.9, 0.95], [11.98, 11.18, 11.45], [12.34, 5.55, 6.25], [4.43, 1.14, 6.38], [8.74, 1.51, 2.57], [2.79, 8.33, 9.49], [4.69, 8.31, 6.02], [14.0, 0.32, 11.66], [12.99, 12.16, 8.26], [4.14, 4.86, 6.24], [4.05, 4.92, 11.26], [5.73, 10.82, 8.91], [9.89, 5.8, 12.35], [0.34, 8.55, 6.47]]}}, "density": {"method": "The volume that VASP's r²SCAN+rVV10 gave after the learned potential's quench.", "known_error": "It was about 4% under the measured density in 32 chalcogenide glasses and films.", "g_per_cm3": 5.09}, "thermal_conductivity": {"method": "Calculated by the harmonic theory of Allen and Feldman, in r²SCAN+rVV10 without spin, by our plane-wave PAW DFT code. That relaxed the cell's atoms again at its volume, to 0.003 eV/Å, and found its force constants by perturbation theory, at 300 eV and Γ. They were interpolated to 4×4×4 wavevectors, with the long-ranged forces of the Born charges. A mode's diffusivity sums its couplings to the others by the heat flux, and we gave that sum's delta function a Gaussian's standard deviation of 0.34 meV, which is four spacings of the lower half of the modes. The modes have Bose–Einstein statistics, and the structure is frozen at every temperature. Anharmonicity, the long free paths of sound waves, any electrons' heat and a film's interfaces are left out.", "known_error": "It usually reads low, and it failed its check on changes. For about 35 chalcogenide glasses and films at room temperature, it gave a median of about 0.75 of the measured value, and 0.6 to 1.15 for eight in ten. Most bulk selenides read about 0.7, as did Ge₂Sb₂Te₅, the best-measured film, while one laboratory's films and two Te-rich glasses mostly read high. It followed the changes among bulk Ge–Ga–Se glasses, but among like tellurides it did worse than assuming none. Other temperatures are unchecked, and many such glasses soften or crystallise below 600 K.", "at_300_k_w_per_m_k": 0.168, "along_x_y_and_z_at_300_k_w_per_m_k": [0.159, 0.182, 0.162], "by_temperature_w_per_m_k": {"100 K": 0.15, "150 K": 0.16, "200 K": 0.164, "250 K": 0.166, "300 K": 0.168, "400 K": 0.169, "500 K": 0.169, "600 K": 0.17}}, "run_times": ["r²SCAN+rVV10 relaxation, perturbation theory with a field and Allen–Feldman sums in our DFT code (100 atoms): 1,127 s on 16 vCPUs (AMD EPYC)."]}